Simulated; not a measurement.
{"formula": "LaCuOSe", "space_group": "P4/nmm", "property": "relaxed structure and ground state", "method": {"name": "LDA", "program": "dft", "in_general": "The crystal is relaxed with density functional theory in a plane-wave PAW code, using LDA, the local density approximation, with spin. DFT starts from a learned potential's guess (PET-MAD or PET-OMat) where that lies near the starting structure, and from the starting structure too where the guess goes far. A few collinear magnetic orders are tried wherever a moment survives, and the relaxation keeps the starting symmetry unless such an order lowers it. All this is at 0 K, for perfectly ordered crystals, without zero-point energy, spin–orbit coupling, a Hubbard U or long-range dispersion forces.", "caveats": ["Its PAW files were made for PBE, and in tests two programs' LDA formation energies typically differed by 0.01 eV per atom, and by 0.02 in oxides."]}, "structure": {"origin_choice": 2, "cell": {"a": 3.979, "c": 8.536}, "sites": [["La", "2c", 0.25, 0.25, 0.3559], ["Cu", "2a", 0.75, 0.25, 0], ["O", "2b", 0.75, 0.25, 0.5], ["Se", "2c", 0.25, 0.25, 0.832]], "relaxed_in": "LDA", "starting_structure": "a measured one from the Crystallography Open Database", "before_relaxation": {"space_group": "P4/nmm", "origin_choice": 2, "cell": {"a": 4.067, "c": 8.798}, "sites": [["La", "2c", 0.25, 0.25, 0.3602], ["Cu", "2a", 0.75, 0.25, 0], ["O", "2b", 0.75, 0.25, 0.5], ["Se", "2c", 0.25, 0.25, 0.8302]]}}, "values": {"volume_Å3_per_atom": 16.9, "density_g_per_cm3": 7.31, "formation_energy_eV_per_atom": -2.156, "band_gap_eV": 1.35, "least_direct_gap_eV": 1.35, "magnetic_order": "none"}, "measured": ["Measured at an unlisted temperature: a = 4.067 Å and c = 8.798 Å (Ueda and Hosono, Thin Solid Films 411, 115, 2002; COD 1532344). The relaxed volume is 7.1% smaller. In the measured cell, the relaxed fractional coordinates put every atom within 0.04 Å of its measured place."], "notes_on_the_results": {"notes": ["Relaxed LaCuOSe: space group P4/nmm, 8 atoms in the primitive cell, 16.90 Å³ per atom, 7.31 g/cm³", "Neighbours: La has 4 O at 2.34 Å and 4 Se at 3.24 Å [1 more Se at 4.06 Å]. Cu has 4 Se at 2.45 Å and 4 Cu at 2.81 Å [CuSe₄ tetrahedron]. O has 4 La at 2.34 Å. Se has 4 Cu at 2.45 Å and 4 La at 3.24 Å. The shortest La–Cu distance is 3.63 Å and La–La 3.74 Å.", "Formation energy: −2.156 eV per atom, from double hcp La (space group P6_3/mmc), fcc Cu (space group Fm-3m), O₂ molecules and trigonal Se (space group P3_121).", "Magnetism: no moments survive from a start with parallel spins.", "Band gap (LDA): 1.35 eV, direct, at Γ."]}, "run_times": {"this_calculation": ["LDA single point, 2 runs (8 atoms): 5 s (64 k-points, spin-polarised) and 6 s (294 k-points) on 4 vCPUs (AMD EPYC).", "LDA relaxation (8 atoms, 64 k-points, 6 steps): 6 s on 4 vCPUs (AMD EPYC).", "LDA single point with band energies, 2 runs (8 atoms, 64 k-points): 4 s (bands at 3 k-points) and 12 s (bands at 63 k-points) on 4 vCPUs.", "Together these used 2.2 vCPU-minutes."]}}